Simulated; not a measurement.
{"step": "SiH3F* → SiH3* + F*", "face": "NiSi₂(111)", "about": "Part of a network of reactions for the thermal atomic layer deposition of NiSi2 on itself. The slab was cut from the crystal at rev-vdW-DF2's lattice (a = 5.437 Å), and is 10.9 Å thick, with its lowest 50% of atoms held and Si outermost. In rev-vdW-DF2 it had the lowest surface energy of 18 endings of 9 low-index faces that aren't polar, each in its smallest cell, at chemical potentials midway between those of the film's equilibria with its two neighbouring solids. In rev-vdW-DF2's tests of this slab with Cl, CO and an adatom, a finer k-mesh than the energies' moved an energy of adsorption by up to 0.02 eV (2.5%), a wider cell (where the site was the same) by 0.009 eV (1.1%), and more held layers by 0.01 eV (1.2%), where the percentages are of those energies' mean size.", "method": "Plane-wave PAW DFT in our DFT code. rev-vdW-DF2 made the structures and vibrations, from starts that learned potentials proposed, and r²SCAN+rVV10, optB88-vdW and RPBE are single points on those structures. optB88-vdW is close kin to rev-vdW-DF2, so their agreement shows little, and RPBE has no dispersion, so it binds large fragments too weakly. A star marks what is adsorbed. Each fragment is alone in its cell on a clean face, where a film that grows is crowded and rough. Energies are electronic, with no zero-point energy unless they say so. The slab is Ni36Si72, with its lowest 54 atoms held, in a cell of 1.15 nm² by 30 Å, with a dipole correction. Its k-mesh is 2×2 shifted for structures and 3×3 shifted for energies, which are extrapolated from a Gaussian smearing of 0.2 eV. Each energy had a search for lower electronic states. rev-vdW-DF2's also tested for a magnet, and the other methods have spin only where it found one. Wavenumbers are with the slab held still, so by the reduced mass the stretch of a bond to one of its atoms is too low, by up to about half where that atom is much the lighter. Reactants and products are each at their lowest found, and apart, from runs that aren't among those timed here. For a metal complex that any cycle doses, a whole silane, H2, O2, O3 and N2O, that is only among the forms in which it lands from the gas. Free molecules and solids were relaxed in rev-vdW-DF2 too, in cells and meshes of their own, and each method has one cutoff for them and the slab. Atoms count as bonded within 1.22 times the sum of their covalent radii plus 0.1 Å, and hollows of different stacking aren't told apart.", "search": "The learned potential PET-MAD began 18 scans and 40 guesses with the bonds half made, and refined the lowest, which it also tried at 24 other places. Another learned potential climbed from 32 copies of the lowest tops. DFT tried 3 of the lowest paths, and a lower one may exist. Moves between sites and conformers are taken to be faster than the step. One calculator jumped between all these structures, which is the likely cause of any warning on its trajectory's energy.", "known_errors": ["Against 15 barriers of small molecules on Ru, Rh, Ir and NiAl, derived from measurements (three are those of functionals that match molecular beams, one of them RPBE), the mean absolute error was 0.41 eV (46% of the mean size) in rev-vdW-DF2, 0.50 (55%) in r²SCAN+rVV10, 0.35 (39%) in optB88-vdW and 0.16 (18%) in RPBE. On average rev-vdW-DF2 put the 7 from the gas 0.56 eV (77%) too low, the 5 splittings on the surface 0.29 eV (31%) too low and the 3 recombinations 0.28 eV (22%) too high. In rev-vdW-DF2, 29 differences between them of over 0.2 eV (0.87 on average) were 58% off, and 86% had the right sign. So rev-vdW-DF2 missed our pass mark (0.2 eV and 25%, with differences under 50% off and 85% right in sign). RPBE met it. Trends between faces are barely tested. No measured case had a halogen, a precursor or a large ligand, or was on Mo or a silicide.", "A random 162 steps were searched again on PET-MAD alone, about three times as hard and from another seed. In rev-vdW-DF2 its top was over 0.1 eV lower (about 14% of a typical barrier) in 24, and that much higher in 11. Only 10 of the lower ones were converged saddles that lead to the products, and those were at most 0.5 eV lower.", "As a test of the program alone, VASP made r²SCAN+rVV10 single points on the same structures for 1099 steps of smaller fragments without spin. Its barriers differed from our DFT code's by a mean 0.004 eV (0.6% of their mean size), and by at most 0.03."], "outcome": "The top is a saddle that was converged on DFT's forces, with a negative curvature along its mode. DFT relaxations from its two sides gave the structures before and after it. Those could stop at 0.05 eV/Å, so either may be a shelf and no true minimum.", "top_above_the_reactants_eV": {"rev-vdW-DF2": 0.91, "r²SCAN+rVV10": 0.93, "optB88-vdW": 0.95, "RPBE": 1.11, "range": "0.20 eV, 21% of their mean size (0.04 eV without RPBE)"}, "top_above_the_free_molecule_eV": {"rev-vdW-DF2": 0.66, "r²SCAN+rVV10": 0.68, "optB88-vdW": 0.66, "RPBE": 1.21, "range": "0.55 eV, 69% of their mean size (0.02 eV without RPBE)", "signs": "agree"}, "reaction_energy_eV": {"rev-vdW-DF2": -0.82, "r²SCAN+rVV10": -1.02, "optB88-vdW": -0.82, "RPBE": -0.74, "range": "0.28 eV, 33% of their mean size (0.20 eV without RPBE)", "signs": "agree"}, "rates": {"about": "By transition-state theory, at kT/h over the highest in free energy of the top and the two sides, with no tunnelling, diffusion or count of equivalent paths. Where two fragments meet, a constant is per site, and is to be multiplied by both coverages. The adsorbate's atoms vibrate harmonically on a rigid slab, with imaginary modes and those under 50 cm⁻¹ raised to that, which understates the entropy of what is loosely bound.", "°C": [200, 300, 400], "forward": {"rev-vdW-DF2_zero_point_change_to_the_top_eV": -0.04, "rev-vdW-DF2_prefactor_over_the_top_at_300_°C_per_s": "5.9e+11", "log10_rate_constant_per_s": {"rev-vdW-DF2": [2.5, 4.1, 5.3], "r²SCAN+rVV10": [2.2, 3.9, 5.1], "optB88-vdW": [2.0, 3.7, 4.9], "RPBE": [0.3, 2.3, 3.8], "range": [2.2, 1.8, 1.5], "range_without_RPBE": [0.5, 0.4, 0.4]}}, "backward": {"rev-vdW-DF2_zero_point_change_to_the_top_eV": 0.0, "rev-vdW-DF2_prefactor_over_the_top_at_300_°C_per_s": "3.1e+12", "log10_rate_constant_per_s": {"rev-vdW-DF2": [-5.9, -2.7, -0.4], "r²SCAN+rVV10": [-8.2, -4.6, -2.1], "optB88-vdW": [-6.3, -3.1, -0.7], "RPBE": [-7.2, -3.7, -1.3], "range": [2.3, 1.9, 1.7], "range_without_RPBE": [2.3, 1.9, 1.7]}}, "from_the_gas": {"about": "Of an ideal gas that is trapped at every collision, and then either leaves or takes this step, on 15 sites a nm².", "collisions_per_site_and_s_at_10_Pa": [11000.0, 10000.0, 9600.0], "log10_chance_per_collision": {"rev-vdW-DF2": [-10.2, -8.8, -7.8], "r²SCAN+rVV10": [-10.4, -9.0, -8.0], "optB88-vdW": [-10.2, -8.8, -7.8], "RPBE": [-16.0, -13.6, -11.9], "range": [5.8, 4.8, 4.1], "range_without_RPBE": [0.2, 0.2, 0.2]}}}, "in_rev-vdW-DF2": {"apart": {"SiH3F*": "no bond to the slab", "F*": "F to 1 Si", "SiH3*": "Si to 1 Si"}, "along_the_path": {"before": {"eV_against_the_top_on_the_structures_mesh": -0.84, "parting_F1–Si2_Å": 1.62, "bonded": "no bond to the slab"}, "top": {"eV_against_the_top_on_the_structures_mesh": 0.0, "parting_F1–Si2_Å": 1.84, "bonded": "F to 1 Si"}, "after": {"eV_against_the_top_on_the_structures_mesh": -1.12, "parting_F1–Si2_Å": 2.98, "bonded": "F to 1 Si; Si to 1 Ni and 2 Si"}}, "at_the_top": {"bonds_to_the_slab_Å": {"F1–Si(s)": [1.94]}, "own_bonds_Å": {"F1–Si2": 1.84, "Si2–H3": 1.5, "Si2–H4": 1.49, "Si2–H5": 1.49}, "bader_charge_e": -0.31, "bader_charges_e": {"F1": -0.92, "Si2": 2.55, "H3": -0.66, "H4": -0.64, "H5": -0.64}, "work_function_eV": {"clean": 4.74, "with_it": 4.6}, "largest_move_of_a_slab_atom_Å": 0.06, "wavenumbers_cm-1": "236i 49 67 90 210 266 319 601 620 830 948 951 2065 2164 2178", "structure_Å": "F1 0.00 0.00 1.76; Si2 1.50 0.85 2.38; H3 2.76 1.57 2.00; H4 0.69 1.81 3.18; H5 1.93 -0.35 3.13; Si(s) -0.65 -0.41 -0.03"}}, "notes": ["SiH3F* is taken as it lands from the gas, with no full bond from its Si to the slab. A form with one may be much lower, and may be the one in which it lands on another face."], "run_times": ["a search for a fragment's poses with the learned potential PET-MAD (113 atoms): 407 s on 16 vCPUs (Intel Xeon).", "a search for a step's saddles with the learned potential PET-MAD (113 atoms): 1,832 s on 16 vCPUs (AMD EPYC).", "rev-vdW-DF2 search for a saddle and its ends in our DFT code, with the learned potential PET-MAD choosing the steps (113 atoms): 1,697 s on 16 vCPUs (Intel Xeon).", "rev-vdW-DF2 relaxation of a slab in our DFT code (108 atoms): 33 s on 16 vCPUs (AMD EPYC).", "rev-vdW-DF2 single point on a slab in our DFT code, with a search for lower electronic states, 3 runs (108 to 113 atoms): 26 to 470 s each on 16 vCPUs (AMD EPYC).", "r²SCAN+rVV10 single point on a slab in our DFT code, with a search for lower electronic states, 2 runs (108 to 113 atoms): 154 to 177 s each on 16 vCPUs (AMD EPYC).", "optB88-vdW single point on a slab in our DFT code, with a search for lower electronic states, 2 runs (108 to 113 atoms): 47 to 92 s each on 16 vCPUs (AMD EPYC, Intel Xeon).", "RPBE single point on a slab in our DFT code, with a search for lower electronic states, 2 runs (108 to 113 atoms): 34 to 66 s each on 16 vCPUs (AMD EPYC, Intel Xeon).", "searches for saddles and their ends with a learned potential, and not DFT (113 atoms): 7 s on one shared H100.", "rev-vdW-DF2 force constants of an adsorbate by finite differences in our DFT code (113 atoms): 1,107 s on 16 vCPUs (Intel Xeon)."]}